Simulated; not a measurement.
{"material": "ZrN on H-terminated diamond(111)", "family": "contacts to diamond", "design": {"semiconductor": "diamond", "face": "(111)", "contact": "ZrN", "termination": "H"}, "name": "ZrN on H-terminated diamond(111)", "semiconductor": "diamond", "semiconductor_face": "(111)", "contact": "ZrN", "contact_structure": "rock salt", "contact_space_group": "Fm-3m", "spin": "none, so any magnetic order is left out", "terminating_element": "H", "segregated_element": null, "method": "Periodic cells of alternating semiconductor and contact, each with two interfaces and its own orientation of the contact, which takes the strain. The learned potential PET-MAD chose each cell's endings and arrangement. Our DFT code then relaxed all but the semiconductor's middle in r²SCAN (PAW, 480 eV). A barrier joins r²SCAN's Fermi level to the bulk's HSE06 band edges through the electrostatic potential in that middle, with spin–orbit coupling in the valence edge. It and the interface energy are means of the cell's two interfaces. The interface energy is against the bulk semiconductor and the strained contact, whose strain energy is the learned potential's, at the chemical potentials given, which are in the middle of any range that is left free, and against the pure element for any added atoms. That with no reservoir has each cell at the potentials that favour it least, of those that the two crystals allow. A relaxation has settled once its forces are under 0.12 eV/Å and the next step promises under 0.03 eV, or once they are under 0.35 eV/Å and two steps have gained under 0.03 eV.", "check_against_measurements": {"summary": "This method failed its comparison with measurements on such contacts. Against published hole barriers of 38 contacts on bare or terminated diamond, it was 0.62 eV off (root mean square), and 0.31 eV too high on average. The difference between two contacts or terminations was 0.66 eV off, which ties with the 0.67 eV of predicting none. Compounds and interface energies are unchecked. That comparison came before terminated faces were made to keep their order, and a rerun of most of those cases was no better. The calculated gap is 5.30 eV, against a measured 5.47 (as quoted by Baumann and Nemanich, Journal of Applied Physics 83, 2072, 1998). So these values are this method's, and aren't known to be a real contact's.", "properties": {}}, "notes": ["every interface is clean and at 0 K; the search lets the outer 3 to 4 Å of each crystal mix, which for a reactive metal can take up most or all of the contact, as that may be only 11 Å thick", "the search is short and can miss the lowest arrangement, and the barriers have no image lowering or band bending", "the k-mesh is shifted to leave out the zone's centre, so states at a band's very edge aren't sampled; a negative barrier means that the Fermi level lies in the band, and its size is rough", "VASP supplied the band edges' small steps from the k-mesh to the true extrema, and the spin–orbit shift", "each face has one terminating atom for each of its outer atoms, and the search favoured arrangements that keep that layer on it under the contact"], "caution": "Some of these results are doubtful; see the notes after them.", "electron_barrier_eV": 4.19, "hole_barrier_eV": 1.11, "hse06_band_gap_eV": 5.3, "interface_energy_J_per_m2": 0.8, "interface_energy_with_no_reservoir_J_per_m2": 1.34, "values_are": "means over the cells", "cells_without_a_result": 0, "barrier_standard_error_eV": 0.58, "barrier_standard_error_is": "from these cells' scatter", "chemical_potentials_against_the_elements_eV": {"C": 0.0, "Zr": -1.94, "N": -1.94}, "cells": [{"contact_face": "(100)", "contact_strains_percent": [-1.2, -4.9], "area_angstrom2": 49.4, "formula": "C198H18N30Zr30", "electron_barrier_eV": 3.02, "hole_barrier_eV": 2.27, "interface_energy_J_per_m2": 0.28, "k_mesh": [6, 2, 1], "largest_force_eV_per_angstrom": 0.247, "relaxation_settled": true, "thickest_mixed_layer_angstrom": 0.0, "contact_atoms": 60, "contact_atoms_over_3.6_angstrom_from_the_semiconductors": 60, "structure_from_the_learned_potential": {"lattice_angstrom": [[0.0, 4.361, 0.0], [-11.33, -2.18, 0.0], [3.742, -0.899, 40.195]], "species": ["N", "N", "N", "N", "N", "Zr", "Zr", "Zr", "Zr", "Zr", "Zr", "Zr", "Zr", "Zr", "Zr", "N", "N", "N", "N", "N", "H", "H", "H", "H", "H", "H", "H", "H", "H", "C", "C", "C", "C", "C", "C", "C", "C", "C", "C", "C", "C", "C", "C", "C", "C", "C", "C", "C", "C", "C", "C", "C", "C", "C", "C", "C", "C", "C", "C", "C", "C", "C", "C", "C", "C", "C", "C", "C", "C", "C", "C", "C", "C", "C", "C", "C", "C", "C", "C", "C", "C", "C", "C", "C", "C", "C", "C", "C", "C", "C", "C", "C", "C", "C", "C", "C", "C", "C", "C", "C", "C", "C", "C", "C", "C", "C", "C", "C", "C", "C", "C", "C", "C", "C", "C", "C", "C", "C", "C", "C", "C", "C", "C", "C", "C", "C", "C", "C", "C", "C", "C", "C", "C", "C", "C", "C", "C", "C", "C", "C", "C", "C", "C", "C", "C", "C", "C", "C", "C", "C", "C", "C", "C", "C", "C", "C", "C", "C", "C", "C", "C", "C", "C", "C", "C", "C", "C", "C", "C", "C", "C", "C", "C", "C", "C", "C", "C", "C", "C", "C", "C", "C", "C", "C", "C", "C", "C", "C", "C", "C", "C", "C", "C", "C", "C", "C", "C", "C", "C", "C", "C", "C", "C", "C", "C", "C", "C", "C", "C", "C", "C", "C", "C", "C", "C", "C", "C", "C", "C", "C", "C", "C", "C", "C", "C", "C", "C", "H", "H", "H", "H", "H", "H", "H", "H", "H", "N", "N", "N", "N", "N", "Zr", "Zr", "Zr", "Zr", "Zr", "Zr", "Zr", "Zr", "Zr", "Zr", "N", "N", "N", "N", "N", "Zr", "N", "Zr", "N", "Zr", "N", "Zr", "N", "Zr", "N", "Zr", "N", "Zr", "N", "Zr", "N", "Zr", "N", "Zr", "N"], "cartesian_positions_angstrom": [[-10.109, 0.059, -16.581], [-1.045, 0.06, -16.577], [-7.843, 2.24, -16.577], [-3.312, 2.24, -16.578], [-5.577, 0.06, -16.578], [-1.046, 2.24, -16.632], [-7.844, 0.06, -16.632], [-10.11, 2.24, -16.632], [-3.312, 0.06, -16.632], [-5.578, 2.24, -16.632], [-10.108, 0.059, -14.394], [-3.314, 2.239, -14.39], [-1.044, 0.059, -14.388], [-5.574, 0.059, -14.39], [-7.845, 2.24, -14.387], [-10.108, 2.24, -14.216], [-3.308, 0.06, -14.209], [-5.578, 2.241, -14.208], [-1.045, 2.241, -14.206], [-7.842, 0.06, -14.206], [-10.071, 0.006, -11.612], [-5.027, 0.002, -11.612], [-3.769, 2.19, -11.612], [-2.515, 0.0, -11.607], [-8.808, 2.184, -11.608], [-11.328, -2.177, -11.606], [-7.55, 0.0, -11.59], [-1.255, 2.18, -11.603], [-6.288, 2.177, -11.597], [-10.074, 0.006, -10.494], [-2.512, -0.0, -10.504], [-5.031, -0.001, -10.498], [-7.55, 0.0, -10.491], [-1.257, 2.18, -10.505], [0.001, 0.005, -10.498], [-8.807, 2.18, -10.499], [-3.77, 2.184, -10.497], [-6.294, 2.179, -10.494], [-10.065, -1.451, -10.02], [-3.771, 0.728, -10.023], [-11.333, 0.732, -10.018], [-8.81, 0.727, -10.015], [-5.032, 2.905, -10.021], [-1.258, 0.729, -10.015], [-2.511, 2.908, -10.018], [-6.288, 0.725, -10.012], [-7.551, 2.907, -10.01], [-3.775, 0.73, -8.473], [-10.072, -1.449, -8.47], [-1.257, 0.725, -8.469], [0.007, 2.913, -8.47], [-8.81, 0.722, -8.467], [-7.548, 2.909, -8.465], [-6.297, 0.728, -8.466], [-2.523, 2.909, -8.471], [-5.035, 2.904, -8.471], [-5.035, 1.451, -7.959], [-2.516, 1.455, -7.96], [-10.064, 1.457, -7.956], [-7.555, 1.456, -7.952], [-0.001, 1.459, -7.959], [-3.781, -0.723, -7.959], [-1.259, 3.631, -7.96], [-6.288, -0.726, -7.955], [-8.81, -0.731, -7.954], [-7.556, 1.455, -6.411], [-5.033, 1.452, -6.418], [-2.518, 1.448, -6.419], [-10.072, 1.453, -6.415], [-0.001, 1.455, -6.418], [-6.291, -0.73, -6.415], [-8.808, -0.726, -6.414], [-3.777, 3.631, -6.419], [-1.255, 3.632, -6.419], [-5.033, -0.001, -5.905], [-1.262, 2.179, -5.906], [-7.548, -0.0, -5.904], [-8.815, 2.182, -5.903], [-3.774, 2.178, -5.906], [-10.07, -0.002, -5.906], [-2.517, -0.006, -5.907], [-11.329, 2.182, -5.902], [-6.292, 2.177, -5.905], [-5.035, -0.0, -4.366], [-1.259, 2.184, -4.367], [-7.552, -0.0, -4.364], [-8.812, 2.18, -4.364], [-10.069, -0.001, -4.366], [-3.776, 2.182, -4.366], [-2.518, 0.0, -4.367], [-6.294, 2.18, -4.366], [-11.333, -2.18, -4.362], [-5.036, 2.907, -3.852], [-2.518, 2.908, -3.852], [-3.776, 0.728, -3.852], [0.002, 2.906, -3.853], [-1.261, 0.73, -3.852], [-8.811, 0.726, -3.852], [-10.072, -1.454, -3.852], [-6.293, 0.727, -3.852], [-7.552, -1.455, -3.852], [-5.036, 2.907, -2.313], [-2.518, 2.907, -2.313], [-3.777, 0.727, -2.313], [0.0, 2.907, -2.313], [-1.259, 0.727, -2.313], [-8.812, 0.727, -2.313], [-10.071, -1.454, -2.313], [-6.294, 0.727, -2.313], [-7.553, -1.454, -2.313], [-3.777, -0.727, -1.799], [-1.259, 3.634, -1.799], [-2.518, 1.454, -1.799], [-10.071, 1.454, -1.799], [0.0, 1.454, -1.799], [-7.553, 1.454, -1.799], [-8.812, -0.727, -1.799], [-5.036, 1.454, -1.799], [-6.294, -0.727, -1.799], [-3.777, -0.727, -0.257], [-1.259, 3.634, -0.257], [-2.518, 1.454, -0.257], [-10.071, 1.454, -0.257], [0.0, 1.454, -0.257], [-7.553, 1.454, -0.257], [-8.812, -0.727, -0.257], [-5.036, 1.454, -0.257], [-6.294, -0.727, -0.257], [-2.518, 0.0, 0.257], [0.0, 4.361, 0.257], [-1.259, 2.18, 0.257], [-8.812, 2.18, 0.257], [-10.071, 0.0, 0.257], [-6.294, 2.18, 0.257], [-7.553, 0.0, 0.257], [-3.777, 2.18, 0.257], [-5.036, 0.0, 0.257], [-2.518, 0.0, 1.799], [0.0, 4.361, 1.799], [-1.259, 2.18, 1.799], [-8.812, 2.18, 1.799], [-10.071, 0.0, 1.799], [-6.294, 2.18, 1.799], [-7.553, 0.0, 1.799], [-3.777, 2.18, 1.799], [-5.036, 0.0, 1.799], [-1.259, 0.727, 2.313], [-10.071, -1.454, 2.313], [0.0, 2.907, 2.313], [-7.553, -1.454, 2.313], [-8.812, 0.727, 2.313], [-5.036, 2.907, 2.313], [-6.294, 0.727, 2.313], [-2.518, 2.907, 2.313], [-3.777, 0.727, 2.313], [-1.256, 0.725, 3.852], [-10.069, -1.458, 3.851], [0.004, 2.904, 3.852], [-7.554, -1.449, 3.851], [-8.809, 0.727, 3.852], [-5.034, 2.908, 3.853], [-6.296, 0.728, 3.852], [-2.513, 2.904, 3.852], [-3.778, 0.724, 3.852], [-2.517, 1.449, 4.364], [-6.294, -0.726, 4.366], [-5.036, 1.453, 4.365], [-3.772, -0.73, 4.364], [-8.814, -0.726, 4.368], [-1.255, 3.632, 4.366], [-11.327, -0.731, 4.368], [-7.553, 1.459, 4.369], [-10.068, 1.451, 4.37], [-2.516, 1.449, 5.904], [-6.292, -0.726, 5.905], [-5.033, 1.453, 5.904], [-1.258, 3.63, 5.906], [-3.778, -0.733, 5.904], [-8.814, -0.727, 5.908], [-0.001, 1.446, 5.906], [-7.556, 1.454, 5.908], [-10.069, 1.448, 5.909], [-3.774, 2.176, 6.42], [-2.519, -0.006, 6.417], [0.001, 4.355, 6.42], [-8.814, 2.18, 6.422], [-5.032, 0.0, 6.416], [-6.293, 2.18, 6.413], [-10.076, -0.006, 6.42], [-1.258, 2.177, 6.419], [-7.553, -0.001, 6.416], [0.002, -0.002, 7.961], [-2.515, -0.004, 7.959], [-8.812, 2.178, 7.963], [-3.779, 2.179, 7.96], [-5.035, 0.001, 7.956], [-10.068, -0.002, 7.96], [-1.256, 2.179, 7.961], [-6.291, 2.177, 7.955], [-7.554, -0.006, 7.957], [-1.258, 0.724, 8.474], [-8.808, 0.724, 8.477], [0.003, 2.905, 8.474], [-10.069, -1.455, 8.475], [-6.296, 0.724, 8.47], [-3.774, 0.723, 8.471], [-2.518, 2.903, 8.474], [-5.036, 2.909, 8.47], [-7.551, 2.902, 8.471], [-1.255, 0.725, 10.02], [-6.294, 0.726, 10.016], [-7.554, -1.45, 10.019], [-5.033, 2.903, 10.018], [-0.003, 2.904, 10.018], [-10.071, -1.456, 10.023], [-2.517, 2.906, 10.023], [-3.771, 0.727, 10.022], [-8.813, 0.731, 10.026], [-2.512, 1.453, 10.502], [-10.077, 1.451, 10.505], [-8.814, -0.724, 10.498], [-3.777, -0.728, 10.498], [0.001, 1.452, 10.509], [-6.291, -0.728, 10.5], [-7.55, 1.457, 10.496], [-5.034, 1.449, 10.503], [-1.259, 3.633, 10.504], [-6.288, -0.727, 11.598], [-0.0, 1.452, 11.609], [-1.262, 3.633, 11.605], [-2.511, 1.452, 11.614], [-5.03, 1.451, 11.607], [-7.551, 1.458, 11.602], [-10.074, 1.453, 11.615], [-3.768, -0.73, 11.615], [-8.814, -0.725, 11.616], [-10.904, -0.84, 14.2], [-8.636, 1.342, 14.206], [-1.838, 3.521, 14.203], [-6.371, -0.84, 14.202], [-4.107, 1.342, 14.204], [-10.901, 1.341, 14.384], [-1.843, 1.341, 14.385], [-6.372, 1.341, 14.384], [-4.104, -0.839, 14.387], [-8.639, -0.839, 14.388], [-8.638, 1.34, 16.624], [-10.904, -0.841, 16.624], [-4.107, 1.34, 16.624], [-1.841, 3.52, 16.624], [-6.372, -0.84, 16.625], [-1.84, 1.34, 16.571], [-10.904, 1.34, 16.571], [-8.638, -0.84, 16.574], [-4.106, -0.841, 16.573], [-6.372, 1.34, 16.571], [-8.636, -0.84, 18.891], [-6.369, -0.84, 18.976], [-6.37, 1.341, 18.891], [-4.103, 1.341, 18.977], [-1.838, 1.341, 18.891], [-10.901, -0.84, 18.976], [-10.902, 1.341, 18.891], [-8.635, 1.341, 18.977], [-4.104, -0.84, 18.891], [-1.837, 3.521, 18.977], [-8.635, 1.342, 21.297], [-6.368, 1.342, 21.21], [-6.369, -0.839, 21.296], [-4.102, -0.838, 21.211], [-1.837, 3.522, 21.297], [-10.9, 1.342, 21.21], [-10.901, -0.839, 21.297], [-8.634, -0.838, 21.211], [-4.103, 1.342, 21.297], [-1.837, 1.342, 21.211]]}, "structure_relaxed_in_r2scan": {"lattice_angstrom": [[0.0, 4.361, 0.0], [-11.33, -2.18, 0.0], [3.735, -0.895, 40.349]], "species": ["N", "N", "N", "N", "N", "Zr", "Zr", "Zr", "Zr", "Zr", "Zr", "Zr", "Zr", "Zr", "Zr", "N", "N", "N", "N", "N", "H", "H", "H", "H", "H", "H", "H", "H", "H", "C", "C", "C", "C", "C", "C", "C", "C", "C", "C", "C", "C", "C", "C", "C", "C", "C", "C", "C", "C", "C", "C", "C", "C", "C", "C", "C", "C", "C", "C", "C", "C", "C", "C", "C", "C", "C", "C", "C", "C", "C", "C", "C", "C", "C", "C", "C", "C", "C", "C", "C", "C", "C", "C", "C", "C", "C", "C", "C", "C", "C", "C", "C", "C", "C", "C", "C", "C", "C", "C", "C", "C", "C", "C", "C", "C", "C", "C", "C", "C", "C", "C", "C", "C", "C", "C", "C", "C", "C", "C", "C", "C", "C", "C", "C", "C", "C", "C", "C", "C", "C", "C", "C", "C", "C", "C", "C", "C", "C", "C", "C", "C", "C", "C", "C", "C", "C", "C", "C", "C", "C", "C", "C", "C", "C", "C", "C", "C", "C", "C", "C", "C", "C", "C", "C", "C", "C", "C", "C", "C", "C", "C", "C", "C", "C", "C", "C", "C", "C", "C", "C", "C", "C", "C", "C", "C", "C", "C", "C", "C", "C", "C", "C", "C", "C", "C", "C", "C", "C", "C", "C", "C", "C", "C", "C", "C", "C", "C", "C", "C", "C", "C", "C", "C", "C", "C", "C", "C", "C", "C", "C", "C", "C", "C", "C", "C", "C", "C", "H", "H", "H", "H", "H", "H", "H", "H", "H", "N", "N", "N", "N", "N", "Zr", "Zr", "Zr", "Zr", "Zr", "Zr", "Zr", "Zr", "Zr", "Zr", "N", "N", "N", "N", "N", "Zr", "N", "Zr", "N", "Zr", "N", "Zr", "N", "Zr", "N", "Zr", "N", "Zr", "N", "Zr", "N", "Zr", "N", "Zr", "N"], "cartesian_positions_angstrom": [[-10.11, 0.059, -16.701], [-1.046, 0.059, -16.701], [-7.844, 2.24, -16.701], [-3.312, 2.24, -16.702], [-5.578, 0.059, -16.702], [-1.046, 2.24, -16.732], [-7.844, 0.059, -16.732], [-10.11, 2.24, -16.732], [-3.312, 0.059, -16.733], [-5.578, 2.24, -16.733], [-10.11, 0.059, -14.5], [-3.313, 2.24, -14.501], [-1.046, 0.059, -14.502], [-5.577, 0.059, -14.501], [-7.844, 2.239, -14.502], [-10.11, 2.24, -14.325], [-3.312, 0.059, -14.326], [-5.577, 2.24, -14.327], [-1.046, 2.24, -14.325], [-7.844, 0.059, -14.325], [-10.07, -0.006, -11.61], [-5.028, -0.003, -11.62], [-3.79, 2.179, -11.614], [-2.523, -0.001, -11.604], [-8.821, 2.18, -11.614], [-11.321, -2.186, -11.618], [-7.555, -0.002, -11.613], [-1.258, 2.181, -11.612], [-6.29, 2.176, -11.615], [-10.07, -0.004, -10.503], [-2.518, 0.0, -10.5], [-5.037, -0.003, -10.513], [-7.554, -0.002, -10.51], [-1.261, 2.18, -10.509], [0.001, -0.003, -10.513], [-8.81, 2.178, -10.508], [-3.781, 2.178, -10.507], [-6.296, 2.176, -10.511], [-10.071, -1.458, -10.022], [-3.782, 0.726, -10.021], [-11.33, 0.725, -10.025], [-8.812, 0.725, -10.02], [-5.039, 2.906, -10.024], [-1.255, 0.726, -10.02], [-2.522, 2.904, -10.021], [-6.294, 0.724, -10.021], [-7.553, 2.905, -10.019], [-3.781, 0.724, -8.473], [-10.072, -1.456, -8.473], [-1.259, 0.725, -8.471], [0.002, 2.905, -8.477], [-8.814, 0.724, -8.472], [-7.553, 2.904, -8.47], [-6.293, 0.725, -8.473], [-2.519, 2.904, -8.473], [-5.036, 2.905, -8.475], [-5.036, 1.454, -7.957], [-2.521, 1.45, -7.962], [-10.072, 1.452, -7.959], [-7.554, 1.45, -7.96], [0.001, 1.453, -7.959], [-3.778, -0.729, -7.961], [-1.258, 3.63, -7.962], [-6.293, -0.729, -7.96], [-8.814, -0.73, -7.962], [-7.556, 1.452, -6.418], [-5.037, 1.452, -6.416], [-2.52, 1.453, -6.42], [-10.072, 1.451, -6.418], [0.0, 1.452, -6.417], [-6.293, -0.729, -6.418], [-8.811, -0.731, -6.421], [-3.779, 3.632, -6.419], [-1.26, 3.632, -6.42], [-5.035, -0.001, -5.902], [-1.26, 2.178, -5.904], [-7.553, -0.002, -5.906], [-8.815, 2.178, -5.904], [-3.778, 2.179, -5.905], [-10.068, -0.003, -5.906], [-2.52, -0.002, -5.908], [-11.33, 2.178, -5.905], [-6.297, 2.178, -5.904], [-5.035, -0.002, -4.361], [-1.26, 2.178, -4.362], [-7.552, -0.002, -4.364], [-8.815, 2.177, -4.364], [-10.071, -0.004, -4.365], [-3.778, 2.182, -4.364], [-2.52, -0.001, -4.366], [-6.297, 2.18, -4.363], [-11.331, -2.183, -4.364], [-5.038, 2.905, -3.852], [-2.519, 2.907, -3.854], [-3.777, 0.729, -3.853], [0.001, 2.904, -3.854], [-1.26, 0.723, -3.853], [-8.812, 0.723, -3.854], [-10.072, -1.456, -3.852], [-6.294, 0.726, -3.853], [-7.557, -1.456, -3.854], [-5.036, 2.907, -2.313], [-2.518, 2.907, -2.313], [-3.777, 0.727, -2.313], [0.0, 2.907, -2.313], [-1.259, 0.727, -2.313], [-8.812, 0.727, -2.313], [-10.071, -1.454, -2.313], [-6.294, 0.727, -2.313], [-7.553, -1.454, -2.313], [-3.777, -0.727, -1.799], [-1.259, 3.634, -1.799], [-2.518, 1.454, -1.799], [-10.071, 1.454, -1.799], [0.0, 1.454, -1.799], [-7.553, 1.454, -1.799], [-8.812, -0.727, -1.799], [-5.036, 1.454, -1.799], [-6.294, -0.727, -1.799], [-3.777, -0.727, -0.257], [-1.259, 3.634, -0.257], [-2.518, 1.454, -0.257], [-10.071, 1.454, -0.257], [0.0, 1.454, -0.257], [-7.553, 1.454, -0.257], [-8.812, -0.727, -0.257], [-5.036, 1.454, -0.257], [-6.294, -0.727, -0.257], [-2.518, 0.0, 0.257], [0.0, 4.361, 0.257], [-1.259, 2.18, 0.257], [-8.812, 2.18, 0.257], [-10.071, 0.0, 0.257], [-6.294, 2.18, 0.257], [-7.553, 0.0, 0.257], [-3.777, 2.18, 0.257], [-5.036, 0.0, 0.257], [-2.518, 0.0, 1.799], [0.0, 4.361, 1.799], [-1.259, 2.18, 1.799], [-8.812, 2.18, 1.799], [-10.071, 0.0, 1.799], [-6.294, 2.18, 1.799], [-7.553, 0.0, 1.799], [-3.777, 2.18, 1.799], [-5.036, 0.0, 1.799], [-1.259, 0.727, 2.313], [-10.071, -1.454, 2.313], [0.0, 2.907, 2.313], [-7.553, -1.454, 2.313], [-8.812, 0.727, 2.313], [-5.036, 2.907, 2.313], [-6.294, 0.727, 2.313], [-2.518, 2.907, 2.313], [-3.777, 0.727, 2.313], [-1.26, 0.726, 3.854], [-10.076, -1.454, 3.853], [-0.001, 2.907, 3.853], [-7.557, -1.453, 3.853], [-8.817, 0.726, 3.852], [-5.036, 2.906, 3.853], [-6.298, 0.727, 3.854], [-2.516, 2.909, 3.853], [-3.777, 0.726, 3.853], [-2.519, 1.455, 4.365], [-6.296, -0.728, 4.365], [-5.038, 1.452, 4.364], [-3.776, -0.727, 4.365], [-8.817, -0.727, 4.366], [-1.258, 3.634, 4.37], [-11.333, -0.726, 4.369], [-7.558, 1.453, 4.366], [-10.074, 1.454, 4.368], [-2.521, 1.454, 5.907], [-6.295, -0.726, 5.906], [-5.039, 1.454, 5.904], [-1.26, 3.635, 5.911], [-3.778, -0.726, 5.905], [-8.816, -0.73, 5.906], [-0.003, 1.452, 5.91], [-7.556, 1.451, 5.907], [-10.074, 1.45, 5.907], [-3.781, 2.181, 6.417], [-2.52, 0.0, 6.42], [0.0, 4.36, 6.423], [-8.816, 2.177, 6.418], [-5.036, 0.001, 6.417], [-6.298, 2.181, 6.417], [-10.073, -0.003, 6.42], [-1.262, 2.18, 6.423], [-7.556, -0.003, 6.417], [-0.003, 0.0, 7.963], [-2.526, 0.002, 7.962], [-8.816, 2.177, 7.959], [-3.78, 2.181, 7.958], [-5.039, -0.001, 7.957], [-10.072, -0.003, 7.961], [-1.262, 2.182, 7.965], [-6.296, 2.181, 7.958], [-7.555, -0.002, 7.959], [-1.264, 0.726, 8.474], [-8.814, 0.725, 8.473], [0.001, 2.908, 8.474], [-10.073, -1.456, 8.474], [-6.296, 0.728, 8.471], [-3.785, 0.729, 8.474], [-2.523, 2.908, 8.474], [-5.038, 2.908, 8.472], [-7.557, 2.904, 8.47], [-1.26, 0.724, 10.023], [-6.299, 0.728, 10.019], [-7.558, -1.452, 10.019], [-5.042, 2.907, 10.019], [-0.005, 2.908, 10.022], [-10.071, -1.45, 10.022], [-2.525, 2.904, 10.024], [-3.781, 0.726, 10.022], [-8.817, 0.731, 10.022], [-2.52, 1.45, 10.509], [-10.076, 1.456, 10.508], [-8.813, -0.721, 10.51], [-3.783, -0.728, 10.507], [-0.002, 1.454, 10.513], [-6.299, -0.725, 10.51], [-7.556, 1.456, 10.509], [-5.04, 1.454, 10.508], [-1.266, 3.631, 10.513], [-6.299, -0.725, 11.613], [0.0, 1.453, 11.616], [-1.275, 3.631, 11.616], [-2.53, 1.452, 11.616], [-5.03, 1.452, 11.613], [-7.566, 1.458, 11.614], [-10.066, 1.456, 11.614], [-3.773, -0.725, 11.614], [-8.817, -0.717, 11.617], [-10.906, -0.835, 14.256], [-8.64, 1.345, 14.259], [-1.843, 3.525, 14.258], [-6.374, -0.835, 14.256], [-4.108, 1.345, 14.261], [-10.906, 1.345, 14.433], [-1.843, 1.345, 14.433], [-6.374, 1.345, 14.434], [-4.108, -0.835, 14.433], [-8.641, -0.835, 14.432], [-8.64, 1.345, 16.663], [-10.906, -0.836, 16.662], [-4.109, 1.345, 16.664], [-1.842, 3.525, 16.663], [-6.374, -0.836, 16.662], [-1.843, 1.345, 16.633], [-10.906, 1.345, 16.633], [-8.64, -0.836, 16.633], [-4.108, -0.836, 16.633], [-6.374, 1.345, 16.633], [-8.64, -0.836, 18.949], [-6.374, -0.836, 19.012], [-6.374, 1.345, 18.949], [-4.108, 1.345, 19.013], [-1.842, 1.345, 18.949], [-10.906, -0.836, 19.012], [-10.906, 1.345, 18.949], [-8.641, 1.345, 19.012], [-4.109, -0.836, 18.949], [-1.843, 3.525, 19.012], [-8.64, 1.345, 21.329], [-6.374, 1.345, 21.266], [-6.374, -0.836, 21.33], [-4.109, -0.836, 21.266], [-1.843, 3.525, 21.329], [-10.906, 1.345, 21.266], [-10.906, -0.836, 21.33], [-8.64, -0.836, 21.266], [-4.108, 1.345, 21.33], [-1.842, 1.345, 21.266]]}}, {"contact_face": "(111)", "contact_strains_percent": [2.7, 2.7], "area_angstrom2": 38.4, "formula": "C154H14N22Zr20", "electron_barrier_eV": 4.78, "hole_barrier_eV": 0.52, "interface_energy_J_per_m2": 1.06, "k_mesh": [6, 6, 1], "largest_force_eV_per_angstrom": 0.18, "relaxation_settled": true, "thickest_mixed_layer_angstrom": 0.0, "contact_atoms": 42, "contact_atoms_over_3.6_angstrom_from_the_semiconductors": 42, "structure_from_the_learned_potential": {"lattice_angstrom": [[-1.259, 6.541, 0.0], [-5.035, -4.361, 0.0], [-0.9, -1.936, 40.633]], "species": ["N", "N", "N", "N", "Zr", "Zr", "Zr", "Zr", "N", "N", "N", "H", "H", "H", "H", "H", "H", "H", "C", "C", "C", "C", "C", "C", "C", "C", "C", "C", "C", "C", "C", "C", "C", "C", "C", "C", "C", "C", "C", "C", "C", "C", "C", "C", "C", "C", "C", "C", "C", "C", "C", "C", "C", "C", "C", "C", "C", "C", "C", "C", "C", "C", "C", "C", "C", "C", "C", "C", "C", "C", "C", "C", "C", "C", "C", "C", "C", "C", "C", "C", "C", "C", "C", "C", "C", "C", "C", "C", "C", "C", "C", "C", "C", "C", "C", "C", "C", "C", "C", "C", "C", "C", "C", "C", "C", "C", "C", "C", "C", "C", "C", "C", "C", "C", "C", "C", "C", "C", "C", "C", "C", "C", "C", "C", "C", "C", "C", "C", "C", "C", "C", "C", "C", "C", "C", "C", "C", "C", "C", "C", "C", "C", "C", "C", "C", "C", "C", "C", "C", "C", "C", "C", "C", "C", "C", "C", "C", "C", "C", "C", "C", "C", "C", "C", "C", "C", "C", "C", "C", "C", "C", "C", "H", "H", "H", "H", "H", "H", "H", "N", "N", "N", "Zr", "Zr", "Zr", "Zr", "N", "N", "N", "N", "Zr", "Zr", "Zr", "Zr", "N", "N", "N", "N", "Zr", "Zr", "Zr", "Zr", "N", "N", "N", "N", "Zr", "Zr", "Zr", "Zr"], "cartesian_positions_angstrom": [[-3.524, -0.633, -16.415], [-1.597, 4.806, -16.416], [-0.976, 1.572, -16.414], [-4.134, 2.645, -16.336], [-5.934, 2.301, -14.946], [-2.932, 1.258, -14.944], [-3.534, 4.382, -14.947], [-5.392, -0.986, -14.863], [-4.117, -2.46, -14.067], [-2.269, 3.004, -14.071], [-4.757, 0.848, -14.065], [-2.53, 0.006, -11.606], [-3.777, 2.175, -11.602], [-1.258, 2.193, -11.6], [-3.783, -2.196, -11.606], [-2.518, 4.354, -11.604], [-6.283, 2.188, -11.602], [-5.027, 0.013, -11.605], [-3.776, 2.18, -10.505], [-1.255, 2.184, -10.502], [-2.516, 0.002, -10.505], [-3.774, -2.18, -10.509], [-2.518, 4.365, -10.505], [-5.033, 0.002, -10.507], [-5.032, -4.355, -10.502], [-2.517, 2.91, -10.026], [-1.258, 0.729, -10.022], [-2.518, -1.451, -10.02], [-5.03, -1.45, -10.021], [-5.03, 2.91, -10.019], [-3.774, 0.728, -10.024], [-1.257, 5.09, -10.024], [-2.518, 2.91, -8.482], [-5.036, 2.912, -8.472], [-1.262, 5.089, -8.479], [-1.255, 0.73, -8.478], [-2.518, -1.452, -8.476], [-3.777, 0.728, -8.476], [-5.037, -1.456, -8.477], [-5.038, 1.456, -7.963], [-2.515, 1.456, -7.962], [-1.259, 3.636, -7.964], [-5.036, -2.906, -7.959], [-3.775, 3.636, -7.961], [-3.779, -0.728, -7.96], [-1.259, -0.723, -7.959], [-2.515, 1.458, -6.42], [-5.036, 1.456, -6.419], [-1.259, 3.635, -6.422], [-3.774, 3.638, -6.42], [-3.776, -0.724, -6.418], [-5.036, -2.904, -6.419], [-1.256, -0.725, -6.418], [-1.259, 2.184, -5.902], [-3.775, 2.184, -5.904], [-2.515, 0.003, -5.905], [-6.295, 2.183, -5.903], [-5.036, 0.0, -5.902], [-3.775, -2.178, -5.904], [-2.516, 4.364, -5.901], [-3.778, 2.18, -4.362], [-6.294, 2.183, -4.366], [-2.518, 0.003, -4.364], [-5.036, 0.001, -4.362], [-1.262, 2.181, -4.366], [-2.517, 4.364, -4.362], [-3.777, -2.179, -4.364], [-5.037, -1.455, -3.853], [-1.258, 5.092, -3.852], [-3.777, 0.727, -3.852], [-5.037, 2.909, -3.853], [-1.257, 0.728, -3.853], [-2.519, 2.909, -3.853], [-2.518, -1.451, -3.853], [-5.036, -1.454, -2.313], [-1.259, 5.088, -2.313], [-3.777, 0.727, -2.313], [-5.036, 2.907, -2.313], [-1.259, 0.727, -2.313], [-2.518, 2.907, -2.313], [-2.518, -1.454, -2.313], [-3.777, -0.727, -1.799], [-5.036, 1.454, -1.799], [-2.518, 1.454, -1.799], [-3.777, 3.634, -1.799], [-5.036, -2.907, -1.799], [-1.259, 3.634, -1.799], [-1.259, -0.727, -1.799], [-3.777, -0.727, -0.257], [-5.036, 1.454, -0.257], [-2.518, 1.454, -0.257], [-3.777, 3.634, -0.257], [-5.036, -2.907, -0.257], [-1.259, 3.634, -0.257], [-1.259, -0.727, -0.257], [-2.518, 0.0, 0.257], [-3.777, 2.18, 0.257], [-1.259, 2.18, 0.257], [-2.518, 4.361, 0.257], [-3.777, -2.18, 0.257], [-5.036, 0.0, 0.257], [-1.259, 6.541, 0.257], [-2.518, 0.0, 1.799], [-3.777, 2.18, 1.799], [-1.259, 2.18, 1.799], [-2.518, 4.361, 1.799], [-3.777, -2.18, 1.799], [-5.036, 0.0, 1.799], [-1.259, 6.541, 1.799], [-1.259, 0.727, 2.313], [-2.518, 2.907, 2.313], [-5.036, -1.454, 2.313], [-1.259, 5.088, 2.313], [-2.518, -1.454, 2.313], [-3.777, 0.727, 2.313], [-5.036, 2.907, 2.313], [-1.256, 0.723, 3.854], [-2.515, 2.904, 3.85], [-5.032, -1.456, 3.854], [-1.258, 5.086, 3.855], [-2.515, -1.455, 3.853], [-3.773, 0.725, 3.854], [-5.036, 2.905, 3.85], [-1.257, -0.729, 4.363], [-3.775, 3.631, 4.368], [-1.257, 3.632, 4.365], [-5.034, -2.908, 4.369], [-3.774, -0.729, 4.367], [-2.515, 1.452, 4.367], [-5.033, 1.452, 4.368], [-1.26, -0.737, 5.901], [-3.776, -0.733, 5.907], [-2.518, 1.448, 5.906], [-5.035, 1.446, 5.91], [-5.036, -2.913, 5.908], [-1.259, 3.628, 5.905], [-3.78, 3.629, 5.906], [-2.52, 4.353, 6.421], [-3.776, 2.176, 6.422], [-3.779, -2.186, 6.425], [-5.036, -0.008, 6.422], [-1.26, 2.175, 6.418], [-1.262, 6.534, 6.418], [-2.516, -0.006, 6.423], [-3.774, 2.176, 7.962], [-3.775, -2.188, 7.966], [-5.031, -0.009, 7.965], [-1.258, 2.17, 7.959], [-2.516, 4.351, 7.963], [-1.257, 6.532, 7.96], [-2.513, -0.008, 7.965], [-5.036, -1.464, 8.477], [-2.515, 2.898, 8.478], [-5.034, 2.898, 8.473], [-2.516, -1.462, 8.476], [-3.77, 0.725, 8.472], [-1.254, 0.718, 8.475], [-1.257, 5.08, 8.474], [-5.033, 2.896, 10.019], [-2.515, -1.463, 10.022], [-5.034, -1.463, 10.02], [-1.256, 0.716, 10.017], [-2.518, 2.897, 10.021], [-3.772, 0.719, 10.018], [-1.255, 5.078, 10.017], [-3.776, -0.735, 10.499], [-1.254, -0.738, 10.502], [-2.514, 1.446, 10.503], [-3.775, 3.624, 10.504], [-1.258, 3.624, 10.504], [-5.032, -2.916, 10.496], [-5.032, 1.443, 10.5], [-3.766, -0.733, 11.598], [-1.254, -0.752, 11.6], [-3.767, 3.608, 11.602], [-2.505, 1.452, 11.602], [-1.258, 3.632, 11.603], [-5.015, 1.453, 11.597], [-5.028, -2.916, 11.594], [-1.267, 1.459, 14.147], [-1.89, 4.688, 14.149], [-4.374, 2.536, 14.15], [-6.284, 2.17, 14.933], [-0.709, 3.242, 15.025], [-3.109, 1.164, 15.033], [-3.708, 4.28, 15.035], [-2.511, 2.893, 16.412], [-1.859, -0.374, 16.496], [-5.044, 0.728, 16.495], [-4.41, -2.583, 16.497], [-4.422, 2.524, 17.786], [-1.877, 4.728, 17.783], [-3.774, -0.741, 17.725], [-1.241, 1.425, 17.782], [-3.777, 4.352, 19.022], [-6.288, 2.162, 19.039], [-3.147, 1.061, 19.024], [-5.648, -1.103, 19.024], [-5.032, 0.708, 20.356], [-2.515, 2.889, 20.361], [-4.402, -2.56, 20.358], [-1.886, -0.382, 20.359], [-4.395, 2.536, 21.692], [-1.896, 4.7, 21.693], [-3.764, -0.755, 21.694], [-1.255, 1.436, 21.677], [-5.669, -1.126, 22.931], [-3.126, 1.075, 22.931], [-6.304, 2.175, 22.933], [-3.774, 4.34, 22.992]]}, "structure_relaxed_in_r2scan": {"lattice_angstrom": [[-1.259, 6.541, 0.0], [-5.035, -4.361, 0.0], [-0.902, -1.916, 40.667]], "species": ["N", "N", "N", "N", "Zr", "Zr", "Zr", "Zr", "N", "N", "N", "H", "H", "H", "H", "H", "H", "H", "C", "C", "C", "C", "C", "C", "C", "C", "C", "C", "C", "C", "C", "C", "C", "C", "C", "C", "C", "C", "C", "C", "C", "C", "C", "C", "C", "C", "C", "C", "C", "C", "C", "C", "C", "C", "C", "C", "C", "C", "C", "C", "C", "C", "C", "C", "C", "C", "C", "C", "C", "C", "C", "C", "C", "C", "C", "C", "C", "C", "C", "C", "C", "C", "C", "C", "C", "C", "C", "C", "C", "C", "C", "C", "C", "C", "C", "C", "C", "C", "C", "C", "C", "C", "C", "C", "C", "C", "C", "C", "C", "C", "C", "C", "C", "C", "C", "C", "C", "C", "C", "C", "C", "C", "C", "C", "C", "C", "C", "C", "C", "C", "C", "C", "C", "C", "C", "C", "C", "C", "C", "C", "C", "C", "C", "C", "C", "C", "C", "C", "C", "C", "C", "C", "C", "C", "C", "C", "C", "C", "C", "C", "C", "C", "C", "C", "C", "C", "C", "C", "C", "C", "C", "C", "H", "H", "H", "H", "H", "H", "H", "N", "N", "N", "Zr", "Zr", "Zr", "Zr", "N", "N", "N", "N", "Zr", "Zr", "Zr", "Zr", "N", "N", "N", "N", "Zr", "Zr", "Zr", "Zr", "N", "N", "N", "N", "Zr", "Zr", "Zr", "Zr"], "cartesian_positions_angstrom": [[-3.505, -0.636, -16.456], [-1.609, 4.814, -16.452], [-0.979, 1.54, -16.462], [-4.142, 2.627, -16.408], [-5.929, 2.29, -14.995], [-2.94, 1.254, -15.006], [-3.536, 4.36, -14.993], [-5.39, -0.992, -14.878], [-4.12, -2.47, -14.141], [-2.268, 2.991, -14.146], [-4.752, 0.84, -14.138], [-2.526, -0.0, -11.614], [-3.789, 2.183, -11.614], [-1.265, 2.185, -11.612], [-3.786, -2.183, -11.612], [-2.523, 4.359, -11.612], [-6.295, 2.183, -11.613], [-5.037, 0.008, -11.613], [-3.785, 2.182, -10.513], [-1.266, 2.183, -10.512], [-2.524, 0.0, -10.508], [-3.783, -2.177, -10.513], [-2.523, 4.363, -10.51], [-5.04, 0.002, -10.513], [-5.04, -4.36, -10.509], [-2.526, 2.909, -10.023], [-1.264, 0.729, -10.026], [-2.523, -1.454, -10.024], [-5.041, -1.451, -10.024], [-5.041, 2.912, -10.024], [-3.782, 0.729, -10.025], [-1.264, 5.088, -10.023], [-2.526, 2.911, -8.475], [-5.04, 2.906, -8.477], [-1.262, 5.089, -8.475], [-1.26, 0.728, -8.476], [-2.522, -1.448, -8.476], [-3.779, 0.729, -8.477], [-5.04, -1.451, -8.478], [-5.038, 1.454, -7.963], [-2.52, 1.456, -7.966], [-1.264, 3.635, -7.964], [-5.037, -2.905, -7.963], [-3.784, 3.639, -7.966], [-3.782, -0.724, -7.963], [-1.262, -0.724, -7.963], [-2.52, 1.456, -6.424], [-5.039, 1.454, -6.421], [-1.266, 3.637, -6.423], [-3.78, 3.636, -6.424], [-3.782, -0.722, -6.422], [-5.038, -2.905, -6.421], [-1.262, -0.724, -6.422], [-1.262, 2.184, -5.91], [-3.78, 2.183, -5.912], [-2.521, 0.002, -5.91], [-6.298, 2.182, -5.908], [-5.042, 0.001, -5.909], [-3.779, -2.176, -5.911], [-2.523, 4.365, -5.906], [-3.777, 2.182, -4.37], [-6.295, 2.183, -4.367], [-2.519, 0.001, -4.368], [-5.036, 0.002, -4.367], [-1.259, 2.182, -4.368], [-2.52, 4.362, -4.365], [-3.779, -2.18, -4.37], [-5.036, -1.452, -3.854], [-1.26, 5.09, -3.855], [-3.778, 0.729, -3.854], [-5.036, 2.909, -3.854], [-1.261, 0.729, -3.854], [-2.518, 2.908, -3.854], [-2.521, -1.452, -3.854], [-5.036, -1.454, -2.313], [-1.259, 5.088, -2.313], [-3.777, 0.727, -2.313], [-5.036, 2.907, -2.313], [-1.259, 0.727, -2.313], [-2.518, 2.907, -2.313], [-2.518, -1.454, -2.313], [-3.777, -0.727, -1.799], [-5.036, 1.454, -1.799], [-2.518, 1.454, -1.799], [-3.777, 3.634, -1.799], [-5.036, -2.907, -1.799], [-1.259, 3.634, -1.799], [-1.259, -0.727, -1.799], [-3.777, -0.727, -0.257], [-5.036, 1.454, -0.257], [-2.518, 1.454, -0.257], [-3.777, 3.634, -0.257], [-5.036, -2.907, -0.257], [-1.259, 3.634, -0.257], [-1.259, -0.727, -0.257], [-2.518, 0.0, 0.257], [-3.777, 2.18, 0.257], [-1.259, 2.18, 0.257], [-2.518, 4.361, 0.257], [-3.777, -2.18, 0.257], [-5.036, 0.0, 0.257], [-1.259, 6.541, 0.257], [-2.518, 0.0, 1.799], [-3.777, 2.18, 1.799], [-1.259, 2.18, 1.799], [-2.518, 4.361, 1.799], [-3.777, -2.18, 1.799], [-5.036, 0.0, 1.799], [-1.259, 6.541, 1.799], [-1.259, 0.727, 2.313], [-2.518, 2.907, 2.313], [-5.036, -1.454, 2.313], [-1.259, 5.088, 2.313], [-2.518, -1.454, 2.313], [-3.777, 0.727, 2.313], [-5.036, 2.907, 2.313], [-1.256, 0.724, 3.855], [-2.516, 2.905, 3.854], [-5.035, -1.456, 3.855], [-1.258, 5.087, 3.854], [-2.515, -1.455, 3.855], [-3.776, 0.725, 3.854], [-5.034, 2.905, 3.854], [-1.257, -0.728, 4.37], [-3.775, 3.632, 4.368], [-1.258, 3.633, 4.367], [-5.033, -2.91, 4.368], [-3.775, -0.729, 4.366], [-2.516, 1.451, 4.366], [-5.034, 1.452, 4.369], [-1.254, -0.727, 5.912], [-3.774, -0.73, 5.908], [-2.515, 1.451, 5.909], [-5.03, 1.451, 5.911], [-5.032, -2.907, 5.91], [-1.253, 3.63, 5.909], [-3.77, 3.633, 5.91], [-2.511, 4.359, 6.422], [-3.773, 2.18, 6.426], [-3.772, -2.183, 6.422], [-5.031, -0.002, 6.423], [-1.257, 2.178, 6.424], [-1.253, 6.541, 6.422], [-2.516, -0.002, 6.423], [-3.773, 2.178, 7.968], [-3.773, -2.182, 7.964], [-5.031, -0.004, 7.965], [-1.258, 2.178, 7.967], [-2.512, 4.36, 7.964], [-1.254, 6.538, 7.964], [-2.514, -0.005, 7.965], [-5.032, -1.457, 8.479], [-2.516, 2.907, 8.479], [-5.032, 2.906, 8.478], [-2.513, -1.458, 8.479], [-3.772, 0.723, 8.477], [-1.255, 0.723, 8.479], [-1.254, 5.085, 8.48], [-5.031, 2.904, 10.026], [-2.514, -1.459, 10.028], [-5.03, -1.456, 10.027], [-1.255, 0.722, 10.027], [-2.511, 2.902, 10.027], [-3.77, 0.723, 10.026], [-1.253, 5.084, 10.028], [-3.771, -0.729, 10.512], [-1.255, -0.732, 10.512], [-2.512, 1.449, 10.515], [-3.77, 3.628, 10.512], [-1.253, 3.631, 10.514], [-5.031, -2.91, 10.511], [-5.029, 1.45, 10.513], [-3.769, -0.731, 11.618], [-1.254, -0.734, 11.613], [-3.766, 3.621, 11.613], [-2.507, 1.454, 11.616], [-1.256, 3.634, 11.615], [-5.025, 1.452, 11.614], [-5.033, -2.909, 11.611], [-1.267, 1.458, 14.182], [-1.894, 4.688, 14.179], [-4.377, 2.537, 14.188], [-6.291, 2.16, 14.918], [-0.718, 3.238, 15.039], [-3.109, 1.168, 15.036], [-3.705, 4.273, 15.05], [-2.503, 2.901, 16.451], [-1.881, -0.378, 16.499], [-5.037, 0.714, 16.496], [-4.408, -2.554, 16.505], [-4.423, 2.527, 17.787], [-1.874, 4.735, 17.78], [-3.768, -0.73, 17.748], [-1.233, 1.433, 17.775], [-3.781, 4.345, 19.014], [-6.302, 2.161, 19.046], [-3.142, 1.063, 19.01], [-5.662, -1.119, 19.023], [-5.03, 0.714, 20.348], [-2.518, 2.898, 20.361], [-4.395, -2.556, 20.345], [-1.894, -0.374, 20.364], [-4.406, 2.548, 21.699], [-1.886, 4.73, 21.686], [-3.767, -0.734, 21.695], [-1.245, 1.45, 21.663], [-5.674, -1.123, 22.929], [-3.125, 1.084, 22.922], [-6.315, 2.178, 22.934], [-3.78, 4.342, 22.961]]}}, {"contact_face": "(111)", "contact_strains_percent": [2.7, 2.7], "area_angstrom2": 38.4, "formula": "C154H14N22Zr20", "electron_barrier_eV": 4.77, "hole_barrier_eV": 0.52, "interface_energy_J_per_m2": 1.06, "k_mesh": [6, 6, 1], "largest_force_eV_per_angstrom": 0.116, "relaxation_settled": true, "thickest_mixed_layer_angstrom": 0.0, "contact_atoms": 42, "contact_atoms_over_3.6_angstrom_from_the_semiconductors": 42, "structure_from_the_learned_potential": {"lattice_angstrom": [[-1.259, 6.541, 0.0], [-5.035, -4.361, 0.0], [1.774, 5.358, 40.573]], "species": ["N", "N", "N", "N", "Zr", "Zr", "Zr", "Zr", "N", "N", "N", "H", "H", "H", "H", "H", "H", "H", "C", "C", "C", "C", "C", "C", "C", "C", "C", "C", "C", "C", "C", "C", "C", "C", "C", "C", "C", "C", "C", "C", "C", "C", "C", "C", "C", "C", "C", "C", "C", "C", "C", "C", "C", "C", "C", "C", "C", "C", "C", "C", "C", "C", "C", "C", "C", "C", "C", "C", "C", "C", "C", "C", "C", "C", "C", "C", "C", "C", "C", "C", "C", "C", "C", "C", "C", "C", "C", "C", "C", "C", "C", "C", "C", "C", "C", "C", "C", "C", "C", "C", "C", "C", "C", "C", "C", "C", "C", "C", "C", "C", "C", "C", "C", "C", "C", "C", "C", "C", "C", "C", "C", "C", "C", "C", "C", "C", "C", "C", "C", "C", "C", "C", "C", "C", "C", "C", "C", "C", "C", "C", "C", "C", "C", "C", "C", "C", "C", "C", "C", "C", "C", "C", "C", "C", "C", "C", "C", "C", "C", "C", "C", "C", "C", "C", "C", "C", "C", "C", "C", "C", "C", "C", "H", "H", "H", "H", "H", "H", "H", "N", "N", "N", "Zr", "Zr", "Zr", "Zr", "N", "N", "N", "N", "Zr", "Zr", "Zr", "Zr", "N", "N", "N", "N", "Zr", "Zr", "Zr", "Zr", "N", "N", "N", "N", "Zr", "Zr", "Zr", "Zr"], "cartesian_positions_angstrom": [[-5.023, 2.885, -16.408], [-4.388, -0.426, -16.411], [-1.841, 1.781, -16.41], [-2.494, 5.052, -16.331], [-3.096, 3.32, -14.944], [-2.433, -0.102, -14.943], [-5.728, 1.039, -14.94], [-5.01, -2.212, -14.857], [-0.611, 0.307, -14.064], [-1.25, 3.617, -14.061], [-3.1, -1.848, -14.063], [-0.005, 0.003, -11.602], [-2.509, 4.361, -11.604], [-1.253, 2.187, -11.6], [-3.766, -2.172, -11.603], [-2.503, -0.004, -11.602], [-3.772, 2.191, -11.604], [-5.041, -0.003, -11.604], [-6.29, 2.182, -10.504], [-2.514, 4.362, -10.506], [-1.255, 2.182, -10.502], [-3.774, -2.178, -10.504], [-2.513, 0.001, -10.502], [-5.033, 0.002, -10.505], [-3.772, 2.183, -10.502], [-1.254, 0.728, -10.016], [-5.031, 2.909, -10.017], [-2.513, 2.909, -10.016], [-2.514, -1.453, -10.017], [-3.773, 0.727, -10.019], [-1.255, 5.09, -10.016], [-5.032, -1.452, -10.016], [-1.258, 0.73, -8.474], [-5.032, 2.908, -8.475], [-2.515, -1.452, -8.476], [-2.516, 2.907, -8.474], [-3.774, 0.728, -8.477], [-1.258, 5.089, -8.476], [-5.032, -1.453, -8.475], [-1.257, -0.724, -7.96], [-5.034, 1.453, -7.961], [-5.033, -2.906, -7.961], [-3.774, -0.725, -7.963], [-3.774, 3.636, -7.962], [-1.257, 3.636, -7.961], [-2.517, 1.455, -7.961], [-1.257, -0.727, -6.419], [-5.033, -2.905, -6.419], [-3.772, -0.725, -6.423], [-5.032, 1.454, -6.419], [-3.773, 3.637, -6.421], [-1.256, 3.635, -6.419], [-2.515, 1.454, -6.42], [-1.257, 2.182, -5.907], [-5.033, -4.36, -5.908], [-2.515, 0.001, -5.907], [-3.773, -2.178, -5.907], [-5.031, 0.0, -5.907], [-2.514, 4.362, -5.905], [-3.774, 2.183, -5.907], [-1.258, 2.18, -4.366], [0.0, -0.0, -4.367], [-2.517, 0.002, -4.367], [-5.034, 0.0, -4.366], [-3.776, -2.18, -4.367], [-2.517, 4.361, -4.366], [-3.775, 2.181, -4.367], [-5.034, -1.454, -3.854], [-1.258, 5.086, -3.854], [-3.776, 0.727, -3.853], [-5.034, 2.908, -3.854], [-1.257, 0.726, -3.852], [-2.517, 2.908, -3.853], [-2.516, -1.454, -3.854], [-5.036, -1.454, -2.313], [-1.259, 5.088, -2.313], [-3.777, 0.727, -2.313], [-5.036, 2.907, -2.313], [-1.259, 0.727, -2.313], [-2.518, 2.907, -2.313], [-2.518, -1.454, -2.313], [-3.777, -0.727, -1.799], [-5.036, 1.454, -1.799], [-2.518, 1.454, -1.799], [-3.777, 3.634, -1.799], [-5.036, -2.907, -1.799], [-1.259, 3.634, -1.799], [-1.259, -0.727, -1.799], [-3.777, -0.727, -0.257], [-5.036, 1.454, -0.257], [-2.518, 1.454, -0.257], [-3.777, 3.634, -0.257], [-5.036, -2.907, -0.257], [-1.259, 3.634, -0.257], [-1.259, -0.727, -0.257], [-2.518, 0.0, 0.257], [-3.777, 2.18, 0.257], [-1.259, 2.18, 0.257], [-2.518, 4.361, 0.257], [-3.777, -2.18, 0.257], [-5.036, 0.0, 0.257], [-1.259, 6.541, 0.257], [-2.518, 0.0, 1.799], [-3.777, 2.18, 1.799], [-1.259, 2.18, 1.799], [-2.518, 4.361, 1.799], [-3.777, -2.18, 1.799], [-5.036, 0.0, 1.799], [-1.259, 6.541, 1.799], [-1.259, 0.727, 2.313], [-2.518, 2.907, 2.313], [-5.036, -1.454, 2.313], [-1.259, 5.088, 2.313], [-2.518, -1.454, 2.313], [-3.777, 0.727, 2.313], [-5.036, 2.907, 2.313], [-1.259, 0.726, 3.854], [-2.52, 2.906, 3.854], [-5.038, -1.455, 3.855], [-1.261, 5.086, 3.854], [-2.519, -1.455, 3.854], [-3.777, 0.725, 3.854], [-5.037, 2.907, 3.854], [-1.261, 3.632, 4.367], [-5.036, -2.909, 4.367], [-2.519, 1.452, 4.367], [-5.036, 1.452, 4.367], [-3.778, -0.729, 4.367], [-3.778, 3.633, 4.367], [-1.26, -0.728, 4.368], [-2.52, 1.454, 5.908], [-3.777, -0.726, 5.907], [-5.038, -2.905, 5.907], [-1.261, 3.635, 5.907], [-5.039, 1.455, 5.908], [-1.261, -0.725, 5.908], [-3.78, 3.635, 5.906], [-2.519, 0.001, 6.422], [-3.779, 2.181, 6.421], [-3.779, -2.18, 6.421], [-2.521, 4.362, 6.42], [-1.261, 2.182, 6.421], [-5.037, 0.0, 6.42], [-1.262, 6.544, 6.42], [-2.519, 4.36, 7.961], [-3.777, 2.181, 7.963], [-2.519, 0.0, 7.963], [-3.778, -2.179, 7.962], [-5.036, 0.001, 7.962], [-1.26, 2.181, 7.963], [-0.002, 0.002, 7.961], [-1.26, 5.089, 8.475], [-5.037, 2.908, 8.476], [-2.518, -1.454, 8.478], [-1.26, 0.727, 8.477], [-5.036, -1.453, 8.477], [-3.776, 0.727, 8.479], [-2.518, 2.907, 8.478], [-5.037, 2.91, 10.016], [-1.26, 5.091, 10.018], [-1.259, 0.728, 10.019], [-2.52, -1.452, 10.021], [-5.039, -1.453, 10.018], [-3.779, 0.73, 10.021], [-2.52, 2.91, 10.02], [-3.779, 3.636, 10.506], [-2.518, 1.456, 10.504], [-1.26, -0.726, 10.504], [-5.038, 1.457, 10.507], [-5.037, -2.906, 10.507], [-1.261, 3.637, 10.504], [-3.78, -0.725, 10.504], [-3.777, 3.626, 11.605], [-2.519, 1.463, 11.603], [-1.252, -0.73, 11.604], [-5.044, 1.452, 11.605], [-5.031, -2.903, 11.606], [-1.257, 3.644, 11.603], [-3.78, -0.732, 11.603], [-5.744, 0.987, 14.094], [-3.258, 3.147, 14.096], [-5.109, -2.324, 14.096], [-1.344, 3.513, 14.889], [-3.921, 1.401, 14.978], [-3.268, -2.025, 14.976], [-0.627, 0.256, 14.982], [-5.124, 2.781, 16.364], [-1.971, 1.709, 16.444], [-4.518, -0.497, 16.445], [-2.59, 4.941, 16.446], [-5.138, -2.293, 17.731], [-2.609, -0.128, 17.673], [-5.76, 0.944, 17.731], [-3.218, 3.147, 17.73], [-1.344, 3.504, 18.986], [-3.857, 1.312, 18.971], [-0.728, 0.23, 18.969], [-3.232, -1.936, 18.971], [-5.126, 2.777, 20.308], [-2.608, 4.958, 20.305], [-4.495, -0.494, 20.302], [-1.978, 1.686, 20.306], [-5.125, -2.325, 21.64], [-2.594, -0.129, 21.641], [-5.759, 0.97, 21.64], [-3.237, 3.139, 21.624], [-3.861, 1.342, 22.878], [-1.368, 3.499, 22.878], [-3.225, -1.962, 22.877], [-0.72, 0.232, 22.94]]}, "structure_relaxed_in_r2scan": {"lattice_angstrom": [[-1.259, 6.541, 0.0], [-5.035, -4.361, 0.0], [1.777, 5.349, 40.6]], "species": ["N", "N", "N", "N", "Zr", "Zr", "Zr", "Zr", "N", "N", "N", "H", "H", "H", "H", "H", "H", "H", "C", "C", "C", "C", "C", "C", "C", "C", "C", "C", "C", "C", "C", "C", "C", "C", "C", "C", "C", "C", "C", "C", "C", "C", "C", "C", "C", "C", "C", "C", "C", "C", "C", "C", "C", "C", "C", "C", "C", "C", "C", "C", "C", "C", "C", "C", "C", "C", "C", "C", "C", "C", "C", "C", "C", "C", "C", "C", "C", "C", "C", "C", "C", "C", "C", "C", "C", "C", "C", "C", "C", "C", "C", "C", "C", "C", "C", "C", "C", "C", "C", "C", "C", "C", "C", "C", "C", "C", "C", "C", "C", "C", "C", "C", "C", "C", "C", "C", "C", "C", "C", "C", "C", "C", "C", "C", "C", "C", "C", "C", "C", "C", "C", "C", "C", "C", "C", "C", "C", "C", "C", "C", "C", "C", "C", "C", "C", "C", "C", "C", "C", "C", "C", "C", "C", "C", "C", "C", "C", "C", "C", "C", "C", "C", "C", "C", "C", "C", "C", "C", "C", "C", "C", "C", "H", "H", "H", "H", "H", "H", "H", "N", "N", "N", "Zr", "Zr", "Zr", "Zr", "N", "N", "N", "N", "Zr", "Zr", "Zr", "Zr", "N", "N", "N", "N", "Zr", "Zr", "Zr", "Zr", "N", "N", "N", "N", "Zr", "Zr", "Zr", "Zr"], "cartesian_positions_angstrom": [[-5.02, 2.88, -16.436], [-4.381, -0.393, -16.437], [-1.867, 1.785, -16.427], [-2.503, 5.07, -16.388], [-3.101, 3.332, -14.974], [-2.442, -0.101, -14.973], [-5.745, 1.044, -14.984], [-5.024, -2.216, -14.861], [-0.619, 0.311, -14.116], [-1.256, 3.625, -14.121], [-3.11, -1.841, -14.12], [-0.001, -0.0, -11.609], [-2.515, 4.366, -11.615], [-1.26, 2.18, -11.613], [-3.771, -2.177, -11.61], [-2.508, -0.001, -11.614], [-3.773, 2.184, -11.615], [-5.039, -0.005, -11.615], [-6.291, 2.18, -10.51], [-2.516, 4.362, -10.515], [-1.256, 2.182, -10.513], [-3.774, -2.178, -10.51], [-2.515, 0.002, -10.51], [-5.033, 0.001, -10.513], [-3.775, 2.182, -10.508], [-1.256, 0.728, -10.024], [-5.034, 2.91, -10.024], [-2.515, 2.908, -10.026], [-2.514, -1.451, -10.022], [-3.775, 0.728, -10.026], [-1.257, 5.088, -10.024], [-5.033, -1.452, -10.024], [-1.258, 0.728, -8.475], [-5.031, 2.908, -8.476], [-2.515, -1.452, -8.474], [-2.517, 2.907, -8.476], [-3.775, 0.728, -8.476], [-1.257, 5.09, -8.476], [-5.033, -1.451, -8.475], [-1.257, -0.725, -7.963], [-5.034, 1.455, -7.962], [-5.034, -2.906, -7.965], [-3.774, -0.725, -7.964], [-3.774, 3.636, -7.962], [-1.258, 3.636, -7.965], [-2.518, 1.454, -7.964], [-1.258, -0.725, -6.421], [-5.035, -2.906, -6.422], [-3.775, -0.725, -6.423], [-5.034, 1.453, -6.42], [-3.775, 3.636, -6.421], [-1.259, 3.636, -6.422], [-2.517, 1.455, -6.422], [-1.259, 2.183, -5.908], [-5.034, -4.359, -5.908], [-2.518, 0.002, -5.909], [-3.777, -2.178, -5.908], [-5.034, -0.0, -5.909], [-2.518, 4.363, -5.908], [-3.776, 2.182, -5.909], [-1.257, 2.181, -4.367], [0.001, -0.0, -4.366], [-2.516, -0.0, -4.368], [-5.033, 0.002, -4.368], [-3.775, -2.179, -4.367], [-2.516, 4.36, -4.368], [-3.774, 2.182, -4.368], [-5.034, -1.451, -3.854], [-1.258, 5.087, -3.854], [-3.775, 0.729, -3.854], [-5.034, 2.909, -3.854], [-1.259, 0.728, -3.853], [-2.517, 2.909, -3.853], [-2.516, -1.454, -3.854], [-5.036, -1.454, -2.313], [-1.259, 5.088, -2.313], [-3.777, 0.727, -2.313], [-5.036, 2.907, -2.313], [-1.259, 0.727, -2.313], [-2.518, 2.907, -2.313], [-2.518, -1.454, -2.313], [-3.777, -0.727, -1.799], [-5.036, 1.454, -1.799], [-2.518, 1.454, -1.799], [-3.777, 3.634, -1.799], [-5.036, -2.907, -1.799], [-1.259, 3.634, -1.799], [-1.259, -0.727, -1.799], [-3.777, -0.727, -0.257], [-5.036, 1.454, -0.257], [-2.518, 1.454, -0.257], [-3.777, 3.634, -0.257], [-5.036, -2.907, -0.257], [-1.259, 3.634, -0.257], [-1.259, -0.727, -0.257], [-2.518, 0.0, 0.257], [-3.777, 2.18, 0.257], [-1.259, 2.18, 0.257], [-2.518, 4.361, 0.257], [-3.777, -2.18, 0.257], [-5.036, 0.0, 0.257], [-1.259, 6.541, 0.257], [-2.518, 0.0, 1.799], [-3.777, 2.18, 1.799], [-1.259, 2.18, 1.799], [-2.518, 4.361, 1.799], [-3.777, -2.18, 1.799], [-5.036, 0.0, 1.799], [-1.259, 6.541, 1.799], [-1.259, 0.727, 2.313], [-2.518, 2.907, 2.313], [-5.036, -1.454, 2.313], [-1.259, 5.088, 2.313], [-2.518, -1.454, 2.313], [-3.777, 0.727, 2.313], [-5.036, 2.907, 2.313], [-1.259, 0.726, 3.854], [-2.518, 2.905, 3.854], [-5.034, -1.456, 3.854], [-1.258, 5.085, 3.853], [-2.517, -1.455, 3.854], [-3.776, 0.724, 3.854], [-5.035, 2.906, 3.854], [-1.26, 3.632, 4.366], [-5.036, -2.909, 4.367], [-2.519, 1.452, 4.368], [-5.036, 1.453, 4.366], [-3.776, -0.73, 4.367], [-3.777, 3.633, 4.366], [-1.258, -0.728, 4.367], [-2.516, 1.449, 5.909], [-3.774, -0.732, 5.908], [-5.034, -2.912, 5.907], [-1.257, 3.628, 5.907], [-5.034, 1.449, 5.907], [-1.258, -0.73, 5.908], [-3.775, 3.631, 5.906], [-2.517, -0.003, 6.423], [-3.776, 2.178, 6.42], [-3.776, -2.185, 6.421], [-2.516, 4.357, 6.422], [-1.258, 2.175, 6.423], [-5.035, -0.004, 6.421], [-1.258, 6.538, 6.422], [-2.516, 4.357, 7.964], [-3.776, 2.177, 7.963], [-2.517, -0.004, 7.964], [-3.776, -2.185, 7.962], [-5.033, -0.006, 7.964], [-1.259, 2.175, 7.965], [0.001, -0.004, 7.964], [-1.257, 5.084, 8.476], [-5.035, 2.904, 8.478], [-2.518, -1.458, 8.475], [-1.258, 0.722, 8.477], [-5.035, -1.459, 8.475], [-3.776, 0.723, 8.476], [-2.517, 2.904, 8.476], [-5.034, 2.906, 10.024], [-1.256, 5.088, 10.026], [-1.256, 0.725, 10.025], [-2.518, -1.456, 10.025], [-5.033, -1.455, 10.024], [-3.774, 0.726, 10.025], [-2.517, 2.906, 10.025], [-3.776, 3.633, 10.513], [-2.516, 1.452, 10.512], [-1.259, -0.728, 10.51], [-5.032, 1.454, 10.513], [-5.033, -2.909, 10.512], [-1.257, 3.633, 10.51], [-3.776, -0.727, 10.512], [-3.777, 3.631, 11.613], [-2.514, 1.455, 11.615], [-1.253, -0.734, 11.615], [-5.042, 1.457, 11.612], [-5.03, -2.906, 11.611], [-1.26, 3.636, 11.611], [-3.779, -0.724, 11.617], [-5.745, 0.989, 14.135], [-3.254, 3.14, 14.138], [-5.108, -2.325, 14.146], [-1.341, 3.517, 14.876], [-3.922, 1.4, 14.993], [-3.263, -2.032, 14.993], [-0.62, 0.255, 15.004], [-5.12, 2.768, 16.408], [-1.985, 1.689, 16.457], [-4.497, -0.486, 16.447], [-2.603, 4.959, 16.453], [-5.142, -2.288, 17.744], [-2.611, -0.136, 17.708], [-5.759, 0.935, 17.736], [-3.21, 3.137, 17.733], [-1.353, 3.518, 19.003], [-3.856, 1.343, 18.976], [-0.72, 0.244, 18.967], [-3.23, -1.94, 18.965], [-5.133, 2.776, 20.318], [-2.615, 4.969, 20.317], [-4.49, -0.49, 20.3], [-1.973, 1.678, 20.301], [-5.135, -2.315, 21.652], [-2.608, -0.139, 21.65], [-5.767, 0.943, 21.641], [-3.235, 3.129, 21.615], [-3.864, 1.35, 22.881], [-1.378, 3.51, 22.884], [-3.222, -1.967, 22.873], [-0.719, 0.242, 22.91]]}}], "notes_on_the_results": {"notes": ["at hole barriers under 0.59 eV the Fermi level is inside r²SCAN's own valence band, whose holes may hold the barrier up", "the search could add or remove atoms at the chemical potentials given, as if from a reservoir, and the interface energy includes what that gained; had the two crystals been their only source, with pure elements left over, the same cells would give 1.34 J/m², or less if those elements reacted in turn"]}, "run_times": ["structure search with the learned potential PET-MAD, 4 runs (210 to 276 atoms): 1,283 to 1,719 s each on 16 vCPUs (AMD EPYC).", "r²SCAN relaxation in our DFT code, 3 runs (210 to 276 atoms): 111 to 514 s each on 16 vCPUs (AMD EPYC).", "r²SCAN single point in our DFT code, 3 runs (210 to 276 atoms): 314 to 1,106 s each on 16 vCPUs (AMD EPYC)."]}